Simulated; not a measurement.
{"formula": "Sn6SbTe3Se2", "space_group": "C2/m", "property": "plasma frequency and Fermi velocity", "method": {"name": "r²SCAN+rVV10", "program": "The DFT code and BoltzTraP2 26.3.1", "known_error": "In our tests on 28 metals, its plasma frequencies missed the measured ones by 13% in the median and were mostly too high, most of all in the magnets Fe and FeSn, at 1.7 and 2.6 times the measured."}, "notes": ["BoltzTraP2 interpolated the bands from 1241 irreducible k-points. The sums over the Fermi surface are at 300 K, without spin–orbit coupling. The plasma frequency is Drude's, unscreened. All electrons are taken to have one mean free path λ, which isn't calculated. Correlations that make electrons heavier are left out."], "values": {"plasma_frequency_eV": 3.47, "rms_fermi_velocity_1e5_m_per_s": 6.41, "resistivity_times_mean_free_path_1e-16_ohm_m2": 28.8, "lowest_plasma_frequency_eV": 3.29, "highest_plasma_frequency_eV": 3.75, "resistivity_times_mean_free_path_along_best_axis_1e-16_ohm_m2": 25.6, "resistivity_times_mean_free_path_along_worst_axis_1e-16_ohm_m2": 31.7}, "structure": {"cell": {"a": 7.548, "b": 13.09, "c": 7.544, "beta": 109.35}, "sites": [["Sn", "4i", 0.2544, 0, 0.7612], ["Sn", "8j", 0.2455, 0.1678, 0.234], ["Sb", "2a", 0, 0, 0], ["Te", "2d", 0, 0.5, 0.5], ["Te", "4h", 0, 0.162, 0.5], ["Se", "4g", 0, 0.3311, 0]], "relaxed_in": "r²SCAN+rVV10", "starting_structure": "a calculated one from the Alexandria database"}, "ground_state": {"method": "r²SCAN+rVV10", "program": "dft", "energy_above_hull_meV_per_atom": 39, "magnetic_order": "none"}, "notes_on_the_results": {"notes": ["The plasma frequency is 3.75 eV at 10° from [10−1], 3.35 at 10° from [101] and 3.29 along b, with a root mean square of 3.47. On their own k-mesh, these sums have 0.33 states per eV and atom at the Fermi level.", "The resistivity times λ is 25.6 × 10⁻¹⁶ Ω m² at 18° from c, 29.8 at 18° from the normal to the bc plane and 31.7 along b, with a harmonic mean of 28.8."]}, "run_times": {"this_property": ["r²SCAN+rVV10 single point with band energies, 7 runs (12 atoms, 135 k-points): from 13 s (bands at 68 k-points) to 73 s (bands at 1,241 k-points) on 16 vCPUs, summing to 3.9 min.", "BoltzTraP2, band interpolation and Boltzmann transport, 4 runs (12 atoms, 4 bands): from 4 s (68 irreducible k-points) to 9 s (1,241 irreducible k-points) on 4 vCPUs (AMD EPYC), summing to 22 s.", "Together these used 64 vCPU-minutes."]}}